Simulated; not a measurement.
{"formula": "K3Li2PtF9", "space_group": "P-3m1", "property": "relaxed structure and formation energy", "method": {"name": "r²SCAN", "program": "dft", "known_error": "On oxides and halides in our tests, it missed measured formation enthalpies by 0.07 eV per atom and volumes by 1% on average. Its competing phases and elements may have used any of our builds. Put on one zero, their energies agreed within 0.13 meV per atom in nine of ten, but about one magnetic run in fifty ended in another state."}, "notes": ["A learned potential took the relaxation's first steps, and DFT finished it. No distortion of lower symmetry was looked for, except any that an order of spins or orbitals brings, so the crystal may be unstable against one.", "The values with spin–orbit coupling rest on a further run, with no atom moved. All the others leave it out.", "The hull is built from a list of measured and predicted phases of these elements, in the same method. Most of those were relaxed by a learned potential and then loosely by DFT, which in a few left the potential's cell as it was.", "In our tests the cohesive energies of 22 transition metals missed by 0.4 eV per atom on average, and a compound carries its elements' errors in proportion.", "A label such as K1 counts that element's sites, in the structure's order.", "The formation energy is relative to bcc K, bcc Li, fcc Pt and F₂ molecules.", "Our list of phases has no other structure of this formula, so none was compared.", "In our tests on compounds of Rh, Ir, Pd, Pt or Au with oxygen or a halogen, the gap in r²SCAN was typically 30 to 50% narrower than HSE06's, which may itself be too wide.", "With spin–orbit coupling a gap in r²SCAN is usually too narrow, so it needn't be nearer the real one than the gap without."], "structure": {"cell": {"a": 5.712, "c": 7.211}, "sites": [["K", "1a", 0, 0, 0], ["K", "2d", "1/3", "2/3", 0.2963], ["Li", "2d", "1/3", "2/3", 0.8898], ["Pt", "1b", 0, 0, 0.5], ["F", "3e", 0.5, 0, 0], ["F", "6i", 0.1608, 0.8392, 0.6549]], "relaxed_in": "r²SCAN", "before_relaxation": {"source": "a calculated one from the Alexandria database", "space_group": "P-3m1", "cell": {"a": 5.851, "c": 7.421}, "sites": [["K", "1a", 0, 0, 0], ["K", "2d", "1/3", "2/3", 0.2939], ["Li", "2d", "1/3", "2/3", 0.8935], ["Pt", "1b", 0, 0, 0.5], ["F", "3e", 0.5, 0, 0], ["F", "6i", 0.159, 0.841, 0.6538]]}}, "values": {"formation_energy_eV_per_atom": -2.644, "energy_above_hull_meV_per_atom": 22, "cohesive_energy_eV_per_atom": 3.93, "band_gap_eV": 3.21, "gap_is_direct": false, "least_direct_gap_eV": 3.24, "density_g_per_cm3": 4.05, "volume_Å3_per_atom": 13.58, "magnetic_order": "none", "formation_energy_with_spin_orbit_eV_per_atom": -2.653, "band_gap_with_spin_orbit_eV": 2.97, "least_direct_gap_with_spin_orbit_eV": 2.99, "dimensions_of_bonding": 3, "is_polar": false, "nearest_neighbours_Å": {"Li–F": 1.83, "Pt–F": 1.94, "K–F": 2.7}, "neighbours": {"K1": "12 F (6 at 2.86 and 6 at 2.95 Å) [KF₁₂ cuboctahedron]", "K2": "12 F (3 at 2.70, 6 at 2.88 and 3 at 3.10 Å) and 1 Li at 2.93 Å [KF₁₂ cuboctahedron]", "Li": "6 F (3 at 1.83 and 3 at 2.40 Å) [LiF₆ octahedron, uneven bonds, angles 76 to 103°]", "Pt": "6 F at 1.94 Å [PtF₆ octahedron]", "F1": "2 Li at 1.83 Å (180° apart) and 4 K (2 at 2.70 and 2 at 2.86 Å)", "F2": "1 Pt at 1.94 Å, 1 Li at 2.40 Å and 4 K (2 at 2.88, 1 at 2.95 and 1 at 3.10 Å)"}, "shortest_distances_of_other_pairs_Å": {"K–Pt": 3.61, "Li–Li": 3.66, "K–K": 3.93}, "lowest_mixture_of_other_formulas": [{"formula": "K2PtF6", "space_group": "P-3m1", "share_of_atoms": 0.6, "formation_energy_eV_per_atom": -2.384, "structure_is_from": "the Materials Project"}, {"formula": "LiF", "space_group": "Fm-3m", "share_of_atoms": 0.267, "formation_energy_eV_per_atom": -3.171, "structure_is_from": "the Materials Project"}, {"formula": "KF", "space_group": "Fm-3m", "share_of_atoms": 0.133, "formation_energy_eV_per_atom": -2.929, "structure_is_from": "the Materials Project"}], "energy_above_that_mixture_meV_per_atom": 22}, "notes_on_the_results": {"notes": ["Through its 6 F, Li shares corners with 3 Li (Li–F–Li 180°) and 3 Pt. Through its 6 F, Pt shares corners with 6 Li. That count leaves out K.", "No moments survive from a start with parallel spins.", "The band gap is indirect, from A to L. The least direct gap lies at L."]}, "run_times": {"relaxation_and_ground_state": ["The learned potential PET-MAD, first guess at the structure, which DFT may not use (15 atoms): 11 s on 4 vCPUs (AMD EPYC).", "r²SCAN single point, 3 runs (15 atoms): from 4 s (36 k-points) to 16 s (4×4×4 k-mesh, spin-polarised) on 4 vCPUs, summing to 28 s.", "r²SCAN relaxation (15 atoms, 4×4×4 k-mesh, 6 steps): 17 s on 4 vCPUs (Intel Xeon).", "r²SCAN single point with band energies, 2 runs (15 atoms, 4×4×4 k-mesh): 8 s (bands at 40 k-points) and 14 s (bands at 23 k-points) on 4 vCPUs.", "r²SCAN+SOC single point with band energies, 2 runs (15 atoms, 36 k-points): 7 s (bands at 8 k-points) and 19 s (with a search for the band edges over many further k-points) on 16 vCPUs (Intel Xeon).", "Together these used 12 vCPU-minutes."]}}